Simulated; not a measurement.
{"conductor": "ScAl (CsCl type)", "space_group": "Pm-3m (221)", "shape": "a free-standing (110) film", "atoms_in_the_bare_cut's_repeat": "Al4Sc4", "nominal_thickness_nm_at_r²SCAN's_lattice": 0.95, "series": ["The (110) films of ScAl (CsCl type)"], "about": "The ballistic conductance counts the channels that are open along the current, with the atoms at rest. It's the most that this perfect periodic structure could pass, with ideal contacts, and isn't a resistivity: a real line conducts far less once it's longer than a mean free path, and roughness can scatter its surface's states most.", "method": "Plane-wave PAW DFT in VASP, in r²SCAN, PBEsol and RPBE, at 450 eV, with the datasets Al and Sc_sv, about 15 Å of vacuum and no dipole correction. The structure is r²SCAN's, and in PBEsol and RPBE it's scaled evenly to that method's own bulk volume, without being relaxed again. The self-consistent run, which gives the work function, has a Gaussian smearing of 0.06 eV, and k-points that span 60 Å or more. In its fixed potential we took the bands and their slopes at 407 k-points in r²SCAN, on a mesh that is 2 times as fine near the Fermi level. Our own script then continued each level linearly across its cell of that mesh, found the chemical potential at 300 K, and averaged the number of open channels over the electrons' energies. The bulk's values are calculated likewise, along the same direction. The nominal thickness is that of a layer that holds the conductor's atoms at the bulk's mean volume for an atom. The excess energy is at 0 K, over as much of the bulk crystal as its atoms make. 1 fΩ m² is 10⁻¹⁵ Ω m², and one quantum is 77.5 µS.", "structure_found_by": "It's a flat cut through the crystal. It keeps r²SCAN's bulk lattice along its plane, in the shortest repeat. PBEsol relaxed all its atoms, both as cut and from a shaken start with no symmetry. The shaken one ended no lower, to within 5 meV, so r²SCAN then relaxed the other. Longer repeats and other packings weren't searched, so it needn't be the lowest form, and a real film might reconstruct or break up. r²SCAN's relaxation has 0.1 eV of smearing, and k-points that span 40 Å or more. With those it also tried a start with parallel moments and one with mixed signs. No moment of 0.1 μB stayed that lowers the cell by 3 meV, so the final runs start with no spin.", "tests": "Our sums gave free electrons' exact conductance within 1% in one, two and three dimensions, but they can miscount at a node or a small gap, usually upwards, unless the mesh there is very fine. Several metals' bulk conductances are within about 1% of those that a second code, our DFT code, gave by another method, and CoSi's and CuAl2's within 3%. A finer mesh moved most tested bulks' by at most about 1%. In seven films, of Cu, Ru, Mo, NiAl, MoP, CoSi and NbAs, a cutoff of 600 eV, 5 Å more vacuum, denser k-points or a finer mesh for the bands moved r²SCAN's conductance by at most 1.1%, its excess energy by 0.4% and its work function by 0.03 eV (0.7%). ", "lab_check": "The conductance hasn't been checked against measurements. The work functions missed our check, on 24 clean faces of ten elements, in films of 1.5 nm or more, against Derry, Kern and Worth's recommended values (as arXiv:1902.07811 quotes them). On average r²SCAN's were 0.28 eV (5.9%) off, PBEsol's 0.20 eV (4.2%) and RPBE's 0.41 eV (8.7%), mostly too low, where our mark was 5%. Their changes between faces were 38 to 43% off, against a mark of 35%, though about 89% had the right sign.", "results": {"r²SCAN": {"ballistic_conductance_along": {"[001]": {"in_quanta_of_2e2_over_h_per_nm_of_width": 5.31, "per_area_of_the_cross_section_per_fOhm_m2": 0.432, "the_bulk's_per_fOhm_m2": 0.379, "over_the_bulk's": 1.14, "quanta_with_the_chemical_potential_shifted_by_eV": {"-0.2": 3.61, "-0.1": 4.71, "+0.1": 5.62, "+0.2": 5.67}, "conductivity_over_the_bulk's_if_all_states_had_one_lifetime": 0.949}, "[1-10]": {"in_quanta_of_2e2_over_h_per_nm_of_width": 4.86, "per_area_of_the_cross_section_per_fOhm_m2": 0.394, "the_bulk's_per_fOhm_m2": 0.387, "over_the_bulk's": 1.02, "quanta_with_the_chemical_potential_shifted_by_eV": {"-0.2": 3.86, "-0.1": 4.5, "+0.1": 5.29, "+0.2": 5.67}, "conductivity_over_the_bulk's_if_all_states_had_one_lifetime": 0.668}}, "density_of_states_at_the_chemical_potential_per_eV_and_atom_of_the_conductor": 0.531, "the_bulk's_density_of_states": 0.358, "work_function_eV": 3.46, "excess_energy_eV_per_atom": 0.338, "excess_energy_per_nominal_surface_J_m2": 1.35}, "PBEsol": {"lengths_scaled_by": 0.992, "ballistic_conductance_along": {"[001]": {"in_quanta_of_2e2_over_h_per_nm_of_width": 5.27, "per_area_of_the_cross_section_per_fOhm_m2": 0.431, "the_bulk's_per_fOhm_m2": 0.372, "over_the_bulk's": 1.16, "quanta_with_the_chemical_potential_shifted_by_eV": {"-0.2": 3.64, "-0.1": 4.54, "+0.1": 5.45, "+0.2": 6.1}, "conductivity_over_the_bulk's_if_all_states_had_one_lifetime": 0.92}, "[1-10]": {"in_quanta_of_2e2_over_h_per_nm_of_width": 4.87, "per_area_of_the_cross_section_per_fOhm_m2": 0.399, "the_bulk's_per_fOhm_m2": 0.381, "over_the_bulk's": 1.05, "quanta_with_the_chemical_potential_shifted_by_eV": {"-0.2": 3.91, "-0.1": 4.51, "+0.1": 5.0, "+0.2": 5.84}, "conductivity_over_the_bulk's_if_all_states_had_one_lifetime": 0.638}}, "density_of_states_at_the_chemical_potential_per_eV_and_atom_of_the_conductor": 0.626, "the_bulk's_density_of_states": 0.38, "work_function_eV": 3.52, "excess_energy_eV_per_atom": 0.353, "excess_energy_per_nominal_surface_J_m2": 1.43}, "RPBE": {"lengths_scaled_by": 1.011, "ballistic_conductance_along": {"[001]": {"in_quanta_of_2e2_over_h_per_nm_of_width": 5.42, "per_area_of_the_cross_section_per_fOhm_m2": 0.435, "the_bulk's_per_fOhm_m2": 0.379, "over_the_bulk's": 1.15, "quanta_with_the_chemical_potential_shifted_by_eV": {"-0.2": 3.68, "-0.1": 4.74, "+0.1": 5.44, "+0.2": 5.97}, "conductivity_over_the_bulk's_if_all_states_had_one_lifetime": 0.923}, "[1-10]": {"in_quanta_of_2e2_over_h_per_nm_of_width": 4.99, "per_area_of_the_cross_section_per_fOhm_m2": 0.401, "the_bulk's_per_fOhm_m2": 0.388, "over_the_bulk's": 1.03, "quanta_with_the_chemical_potential_shifted_by_eV": {"-0.2": 3.93, "-0.1": 4.55, "+0.1": 5.38, "+0.2": 6.13}, "conductivity_over_the_bulk's_if_all_states_had_one_lifetime": 0.648}}, "density_of_states_at_the_chemical_potential_per_eV_and_atom_of_the_conductor": 0.626, "the_bulk's_density_of_states": 0.407, "work_function_eV": 3.34, "excess_energy_eV_per_atom": 0.294, "excess_energy_per_nominal_surface_J_m2": 1.15}}, "agreement_on_the_conductance_per_area": {"[001]": {"range_across_methods_as_percent_of_their_mean": 1, "it_is": "above the bulk's in every method"}, "[1-10]": {"range_across_methods_as_percent_of_their_mean": 2, "it_is": "within 3% of the bulk's in at least one method"}}, "inside_the_film": {"about": "In r²SCAN. The shares of the conductance along [001] weigh each state by its projections on the atoms' spheres, which favour d orbitals.", "layers": 4, "spacings_of_the_top_layers_in_the_bulk_and_here_A": [[2.385, 2.395], [2.385, 2.482], [2.385, 2.395]], "percent_of_the_conductance_by_layer_from_the_top": [["AlSc", 25.8], ["AlSc", 24.3], ["AlSc", 24.2], ["AlSc", 25.7]]}, "structure_in_r²SCAN": {"repeat_A": [[3.3735, 0.0, 0.0], [0.0, 4.7708, 0.0]], "currents'_directions": {"[001]": [1.0, 0.0, 0.0], "[1-10]": [0.0, 1.0, 0.0]}, "atoms_A": [["Al", 3.373, 0.0, 7.659], ["Sc", 1.687, 2.385, 7.27], ["Al", 3.373, 2.385, 9.644], ["Sc", 1.687, 0.0, 10.074], ["Al", 3.373, 0.0, 12.556], ["Sc", 1.687, 2.385, 12.126], ["Al", 3.373, 2.385, 14.541], ["Sc", 1.687, 0.0, 14.93]]}, "run_times": ["r²SCAN relaxation of a bulk crystal, in VASP, 2 runs (2 atoms): 13 to 19 s each on 16 vCPUs (AMD EPYC, Intel Xeon).", "r²SCAN bands of a bulk crystal, in VASP (2 atoms): 175 s on 16 vCPUs (Intel Xeon).", "PBEsol relaxation of a bulk crystal, in VASP, 2 runs (2 atoms): 6 to 12 s each on 16 vCPUs (AMD EPYC, Intel Xeon).", "PBEsol bands of a bulk crystal, in VASP (2 atoms): 83 s on 16 vCPUs (AMD EPYC).", "RPBE relaxation of a bulk crystal, in VASP, 2 runs (2 atoms): 6 to 14 s each on 16 vCPUs (AMD EPYC, Intel Xeon).", "RPBE bands of a bulk crystal, in VASP (2 atoms): 83 s on 16 vCPUs (Intel Xeon).", "PBEsol relaxation of a film, in VASP, 2 runs (8 atoms): 202 to 447 s each on 16 vCPUs (AMD EPYC).", "r²SCAN relaxation of a film, in VASP (8 atoms): 377 s on 16 vCPUs (AMD EPYC).", "r²SCAN single point of a film, in VASP, 2 runs (8 atoms): 891 to 2,092 s each on 16 vCPUs (AMD EPYC, Intel Xeon).", "r²SCAN bands of a film, in VASP (8 atoms): 2,881 s on 16 vCPUs (AMD EPYC).", "r²SCAN single point of a bulk crystal, in VASP (2 atoms): 79 s on 16 vCPUs (Intel Xeon).", "PBEsol bands of a film, in VASP (8 atoms): 936 s on 16 vCPUs (Intel Xeon).", "PBEsol single point of a bulk crystal, in VASP (2 atoms): 34 s on 16 vCPUs (AMD EPYC).", "RPBE bands of a film, in VASP (8 atoms): 757 s on 16 vCPUs (AMD EPYC).", "RPBE single point of a bulk crystal, in VASP (2 atoms): 24 s on 16 vCPUs (AMD EPYC)."]}